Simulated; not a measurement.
{"formula": "Sc12HfIn3", "space_group": "P4/mmm", "property": "electric field gradients and quadrupole couplings", "method": {"name": "r²SCAN", "program": "dft", "known_error": "In our tests on 74 crystals, none a known magnet or with a U, 83 quadrupole couplings lay typically 10% from the measured ones, but small ones can be far off, and in four salts with nearly degenerate d orbitals Fe's Mössbauer splittings were mostly 1.6 to 3 times too large."}, "notes": ["The gradients are for atoms at rest. Vzz is the tensor's principal value of largest size. A coupling is the size of eQVzz/h, for the isotope's tabulated quadrupole moment Q (Stone, IAEA, INDC(NDS)-0833, 2021). A site's number counts its element's sites in the structure's order.", "Spin–orbit coupling is left out, which can move the gradients at and beside Hf and In. In our tests it moved some heavy elements' by next to nothing, and Bi's in Bi₂Se₃ by over half.", "The gradients are those of the magnetic state, whose order, uneven filling of the orbitals or slight distortion can give a site a gradient or an asymmetry that the structure's symmetry forbids. Where it makes a site's atoms differ, the largest is given. An NQR line leaves out the hyperfine field of that order, which would split it.", "The remaining notes are on the crystal's structure and ground state.", "r²SCAN can give a metal moments that are too large, or that the real one lacks, and can choose the wrong order."], "caution": "Some of these results are doubtful; see the notes after them.", "values": {"sites": {"Sc1": {"Vzz_1e21_V_per_m2": 2.23, "asymmetry": 0.0, "isotope": "45Sc", "quadrupole_coupling_size_MHz": 11.9, "highest_NQR_line_MHz": 2.54}, "Sc2": {"Vzz_1e21_V_per_m2": -1.51, "asymmetry": 0.0, "isotope": "45Sc", "quadrupole_coupling_size_MHz": 8.05, "highest_NQR_line_MHz": 1.73}, "Sc3": {"Vzz_1e21_V_per_m2": -1.16, "asymmetry": 0.0, "isotope": "45Sc", "quadrupole_coupling_size_MHz": 6.19, "highest_NQR_line_MHz": 1.33}, "Sc4": {"Vzz_1e21_V_per_m2": 0.34, "asymmetry": 0.93, "isotope": "45Sc", "quadrupole_coupling_size_MHz": 1.81, "highest_NQR_line_MHz": 0.351}, "Sc5": {"Vzz_1e21_V_per_m2": -1.69, "asymmetry": 0.21, "isotope": "45Sc", "quadrupole_coupling_size_MHz": 9.0, "highest_NQR_line_MHz": 1.92}, "Hf": {"Vzz_1e21_V_per_m2": -4.03, "asymmetry": 0.0, "isotope": "177Hf", "quadrupole_coupling_size_MHz": 328, "highest_NQR_line_MHz": 70.3}, "In1": {"Vzz_1e21_V_per_m2": 0.55, "asymmetry": 0.0, "Vzz_axis": "along c", "isotope": "115In", "quadrupole_coupling_size_MHz": 10.3, "highest_NQR_line_MHz": 1.71}, "In2": {"Vzz_1e21_V_per_m2": 3.14, "asymmetry": 0.0, "Vzz_axis": "along c", "isotope": "115In", "quadrupole_coupling_size_MHz": 58.6, "highest_NQR_line_MHz": 9.77}}}, "structure": {"cell": {"a": 4.538, "c": 18.189}, "sites": [["Sc", "1a", 0, 0, 0], ["Sc", "1b", 0, 0, 0.5], ["Sc", "2g", 0, 0, 0.2544], ["Sc", "4i", 0, 0.5, 0.1253], ["Sc", "4i", 0, 0.5, 0.3757], ["Hf", "1c", 0.5, 0.5, 0], ["In", "1d", 0.5, 0.5, 0.5], ["In", "2h", 0.5, 0.5, 0.2518]], "relaxed_in": "r²SCAN", "starting_structure": "a calculated one from the Alexandria database"}, "ground_state": {"method": "r²SCAN", "program": "dft", "energy_above_hull_meV_per_atom": 44, "magnetic_order": "ferromagnetic", "kind_of_order_is_decided_in_this_method": false}, "notes_on_the_results": {"notes": ["By Löwdin's projections, In1's p orbital along the axis of Vzz holds 1.01 electrons, and the two across it 1.02 each on average; In2's p orbital along the axis of Vzz holds 0.99 electrons, and the two across it 1.03 each on average. These counts move charge from anions to cations, so they compare only between sites with like neighbours, and to about 0.03 electron. In our tests an imbalance of under 0.2 electron followed the gradient poorly.", "At Sc1, Sc2, Sc3, Sc4, Sc5 and Hf, a coarser mesh of k-points may change the gradient by up to a quarter, or by 0.04 × 10²¹ V/m² where it is small.", "Where the asymmetry is near 1, Vzz's sign and axis say little.", "The remaining notes are on the crystal's structure and ground state.", "The magnetic order is undecided, since the lowest states are too close to rank with confidence."]}, "run_times": {"this_property": ["r²SCAN single point with electric field gradients, 2 runs (16 atoms, spin-polarised): 39 s (256 k-points) and 56 s (512 k-points) on 16 vCPUs (AMD EPYC).", "r²SCAN single point (16 atoms, 576 k-points, spin-polarised): 83 s on 16 vCPUs (AMD EPYC).", "Together these used 47 vCPU-minutes."]}}